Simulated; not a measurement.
{"formula": "SrPd4SbP2", "space_group": "P4/mmm", "property": "Bader charges", "method": {"name": "r²SCAN, with Bader's analysis of the density", "program": "our DFT code", "known_error": "In our tests on over 100 crystals, our DFT code's and VASP's mean charges of an element differed by 0.01 e in the median, and by about 0.3 e at most, in perchlorates, where our DFT code's match a calculation with all the electrons."}, "notes": ["A Bader charge is not an oxidation state: in a salt it's usually smaller, and in an alloy it also counts how the atoms share the space.", "Our own script averages the atoms' charges, and gives any maximum of the density on a bond between two like atoms of a non-metal or metalloid to those atoms.", "Electrons between the atoms, as in an electride, count as an atom's unless the density has a maximum there.", "The values leave out spin–orbit coupling."], "values": {"mean_charges_e": {"Sr": 1.41, "Pd": -0.26, "Sb": 0.48, "P": -0.41}, "mean_basin_volumes_Å3": {"Sr": 16.6, "Pd": 18.8, "Sb": 19.4, "P": 17.9}}, "structure": {"cell": {"a": 4.311, "c": 7.91}, "sites": [["Sr", "1a", 0, 0, 0], ["Pd", "4i", 0, 0.5, 0.2975], ["Sb", "1b", 0, 0, 0.5], ["P", "2h", 0.5, 0.5, 0.1433]], "relaxed_in": "r²SCAN", "starting_structure": "a calculated one from the Alexandria database"}, "ground_state": {"method": "r²SCAN", "program": "our DFT code", "energy_above_hull_meV_per_atom": 39, "magnetic_order": "none"}, "run_times": {"this_property": ["Our DFT code, r²SCAN single point with Bader charges (8 atoms, 576 k-points): 22 s on 4 vCPUs (AMD EPYC)."]}}